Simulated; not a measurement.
{"formula": "LaBi2TaO7", "space_group": "Imma", "property": "refractive index and optical absorption", "method": {"name": "r²SCAN with spin–orbit coupling, by independent particles, with the shift that would give HSE06's gap without the coupling, and without excitons, local fields or phonons", "program": "dft", "known_error": "In our tests it missed 15 measured gaps of compounds of Tl, Pb or Bi by 0.4 eV on average, mostly too low, and eight refractive indices were 4% too high."}, "notes": ["Each transition is smeared by 0.1 eV, which limits how well an onset is placed.", "r²SCAN misplaces the f levels of La, so the transitions from or to them are unreliable.", "The onsets share the error of HSE06's gap. In our tests on 25 oxides of early transition metals to which it gave 2 to 4 eV, HSE06 missed the measured gap, mostly an edge of absorption, by 0.4 eV on average, and was usually too wide.", "The remaining notes are on the crystal's structure and ground state.", "With spin–orbit coupling a gap in r²SCAN is usually too narrow, so it needn't be nearer the real one than the gap without."], "structure": {"cell": {"a": 7.674, "b": 7.787, "c": 11.022}, "sites": [["La", "4c", 0.25, 0.25, 0.25], ["Bi", "4a", 0, 0, 0], ["Bi", "4d", 0.25, 0.25, 0.75], ["Ta", "4b", 0, 0, 0.5], ["O", "4e", 0, 0.25, 0.1284], ["O", "4e", 0, 0.25, 0.4725], ["O", "4e", 0, 0.25, 0.869], ["O", "16j", 0.1905, 0.0115, 0.6233]], "relaxed_in": "r²SCAN", "starting_structure": "a calculated one from the Materials Project"}, "values": {"refractive_index_at_long_wavelengths": 2.41, "electronic_permittivity": 5.8, "refractive_index_at_589_nm": 2.56, "refractive_index_at_589_nm_by_polarisation": {"along a": 2.61, "along b": 2.55, "along c": 2.52}, "birefringence_at_long_wavelengths": 0.052, "birefringence_at_589_nm": 0.089, "abbe_number": null, "onset_of_direct_absorption_at_1_per_μm_eV": 2.54, "onset_above_band_gap_eV": 0.35, "onset_of_direct_absorption_at_10_per_μm_eV": 3.58, "direct_absorption_at_589_nm_per_μm": 0, "efficiency_of_an_ideal_solar_cell_0.5_μm_thick_by_direct_absorption_percent": 10.8}, "ground_state": {"method": "r²SCAN", "program": "dft", "energy_above_hull_meV_per_atom": 80, "magnetic_order": "none"}, "notes_on_the_results": {"notes": ["Every transition is moved up by 0.68 eV, which without the coupling would make the least direct gap 2.99 eV, as in HSE06. The coupling narrows r²SCAN's least direct gap by 0.66 eV, to 1.65 eV, which the shift makes 2.33 eV. It narrows r²SCAN's band gap by 0.66 eV, and the same change turns the 2.85 eV in HSE06 into 2.19 eV.", "Some polarisation reaches 1 per μm at 2.42 eV, and at 2.71 eV all of them do, a spread of 0.29 eV. By axis, it is first reached at 2.53 eV along a, 2.71 eV along b and 2.42 eV along c.", "Up to 9 eV, the mean ε₂, smoothed by 0.1 eV, has a peak of 7.3 at 5.7 eV.", "The mean index rises by 0.1620 from 656 to 486 nm, for an Abbe number of 9.7, which doesn't count, since the crystal absorbs at or near those wavelengths.", "Sunlight (AM1.5G) offers 10.7 mA/cm² above the band gap of 2.19 eV, of which a film 500 nm thick on a mirror, with no reflection at its front, absorbs 6.2 by direct transitions. With only the radiative loss of a perfect absorber with that gap, a film's efficiency would be 10.8%.", "Without the coupling, by the same functional and shift, absorption would reach 1 per μm at 3.22 eV, which is 0.37 eV above its band gap of 2.85 eV; the spread between polarisations would be 0.15 eV; the index at 589 nm would be 2.45; the Abbe number would be 16.2; a film's efficiency would be 2.8%.", "The remaining notes are on the crystal's structure and ground state.", "Without spin–orbit coupling, a wide gap in r²SCAN of an oxide of Bi is typically within about 10% of the measured edge of absorption."]}, "run_times": {"this_property": ["HSE06 single point with band energies (22 atoms, 3×3×3 k-mesh, bands at 5 k-points): 26 s on 16 vCPUs (AMD EPYC).", "r²SCAN+SOC single point with band energies (22 atoms, 3×3×3 k-mesh, with a search for the band edges over many further k-points): 16 s on 16 vCPUs (AMD EPYC).", "r²SCAN+SOC single point with independent-particle optics (22 atoms, 4×4×4 k-mesh, 12×12×12 k-mesh for the optics, 398 bands): 18 min on 16 vCPUs (AMD EPYC).", "r²SCAN single point with independent-particle optics (22 atoms, 4×4×4 k-mesh, 12×12×12 k-mesh for the optics, 199 bands): 1.7 min on 16 vCPUs (AMD EPYC).", "r²SCAN single point with independent-particle optics (22 atoms, 72 k-points, 36-point k-mesh for the optics, 199 bands, k·p interpolation between the k-points): 1.8 min on 4 vCPUs (AMD EPYC).", "Together these used 5.5 vCPU-hours."]}}